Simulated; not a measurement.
{"formula": "CaMn4O8", "space_group": "C2/m", "property": "electric field gradients and quadrupole couplings", "method": {"name": "r²SCAN+U (U = 1.7 eV on Mn)", "program": "dft", "known_error": "In our tests on 74 crystals, none a known magnet or with a U, 83 quadrupole couplings lay typically 10% from the measured ones, but small ones can be far off, and in four salts with nearly degenerate d orbitals Fe's Mössbauer splittings were mostly 1.6 to 3 times too large."}, "notes": ["The gradients are for atoms at rest. Vzz is the tensor's principal value of largest size. A coupling is the size of eQVzz/h, for the isotope's tabulated quadrupole moment Q (Stone, IAEA, INDC(NDS)-0833, 2021). A site's number counts its element's sites in the structure's order.", "The gradients are those of the magnetic state, whose order, uneven filling of the orbitals or slight distortion can give a site a gradient or an asymmetry that the structure's symmetry forbids. Where it makes a site's atoms differ, the largest is given. An NQR line leaves out the hyperfine field of that order, which would split it.", "The remaining notes are on the crystal's structure and ground state.", "In our tests on oxides, the gap in r²SCAN with a U missed measured ones by 0.5 eV on average, and was about as often too wide as too narrow.", "r²SCAN+U can choose the wrong magnetic order, or give one to a crystal that really has none."], "caution": "Some of these results are doubtful; see the notes after them.", "values": {"sites": {"Ca": {"Vzz_1e21_V_per_m2": -5.05, "asymmetry": 0.3, "isotope": "43Ca", "quadrupole_coupling_size_MHz": 4.98, "highest_NQR_line_MHz": 1.06}, "Mn1": {"Vzz_1e21_V_per_m2": 2.26, "asymmetry": 0.55, "Vzz_axis": "at 62° to its shortest bond (to O)", "isotope": "55Mn", "quadrupole_coupling_size_MHz": 18.0, "highest_NQR_line_MHz": 5.14}, "Mn2": {"Vzz_1e21_V_per_m2": -1.89, "asymmetry": 0.8, "Vzz_axis": "along b", "isotope": "55Mn", "quadrupole_coupling_size_MHz": 15.1, "highest_NQR_line_MHz": 4.13}, "O1": {"Vzz_1e21_V_per_m2": 3.42, "asymmetry": 0.57, "isotope": "17O", "quadrupole_coupling_size_MHz": 2.12, "highest_NQR_line_MHz": 0.602}, "O2": {"Vzz_1e21_V_per_m2": 4.21, "asymmetry": 0.76, "isotope": "17O", "quadrupole_coupling_size_MHz": 2.6, "highest_NQR_line_MHz": 0.717}, "O3": {"Vzz_1e21_V_per_m2": -5.99, "asymmetry": 0.48, "isotope": "17O", "quadrupole_coupling_size_MHz": 3.71, "highest_NQR_line_MHz": 1.07}}}, "structure": {"cell": {"a": 10.62, "b": 5.68, "c": 7.36, "beta": 130.17}, "sites": [["Ca", "2a", 0, 0, 0], ["Mn", "4h", 0, 0.2516, 0.5], ["Mn", "4i", 0.2616, 0, 0.5206], ["O", "4i", 0.0238, 0, 0.3476], ["O", "4i", 0.4859, 0, 0.6629], ["O", "8j", 0.2235, 0.2387, 0.306]], "relaxed_in": "r²SCAN+U (U = 1.7 eV on Mn)", "starting_structure": "a calculated one from the Alexandria database"}, "ground_state": {"method": "r²SCAN+U", "program": "dft", "energy_above_hull_meV_per_atom": 38, "magnetic_order": "ferromagnetic", "kind_of_order_is_decided_in_this_method": false}, "notes_on_the_results": {"notes": ["By Löwdin's projections, Mn1's d orbitals hold 5.03 electrons, and dxy + dx²−y² − (dxz + dyz)/2 − dz² is −0.10, with z along the axis of Vzz; Mn2's d orbitals hold 4.98 electrons, and dxy + dx²−y² − (dxz + dyz)/2 − dz² is 0.00, with z along the axis of Vzz. These counts move charge from anions to cations, so they compare only between sites with like neighbours, and to about 0.03 electron. A positive imbalance makes Vzz more positive, but uneven p orbitals, which aren't counted, often outweigh it.", "Where the asymmetry is near 1, Vzz's sign and axis say little.", "The remaining notes are on the crystal's structure and ground state.", "The magnetic order is undecided, since the lowest states are too close to rank with confidence.", "The gap depends on the order: in r²SCAN+U and on the same k-points, another state, with opposed spins and no net moment, has a gap that is 0.11 eV wider.", "The electrons with a U may settle in several states, and this is the lowest that a search found in this cell."]}, "run_times": {"this_property": ["r²SCAN+U single point with electric field gradients (13 atoms, 256 k-points, spin-polarised): 24 s on 16 vCPUs (AMD EPYC).", "r²SCAN+U single point (13 atoms, 256 k-points, spin-polarised): 31 s on 16 vCPUs (AMD EPYC).", "Together these used 15 vCPU-minutes."]}}